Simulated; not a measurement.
{"formula": "CaGa2As2", "space_group": "R-3m", "property": "dielectric response", "method": {"name": "r²SCAN perturbation theory, at 0 K", "program": "dft", "known_error": "In our tests against measurements, in r²SCAN, electronic permittivities were typically 5% off (81 crystals)."}, "caution": "Some of these results are doubtful; see the notes after them.", "structure": {"cell": {"a": 3.987, "c": 24.966}, "sites": [["Ca", "3a", 0, 0, 0], ["Ga", "6c", 0, 0, 0.4513], ["As", "6c", 0, 0, 0.2564]], "relaxed_in": "r²SCAN", "starting_structure": "a calculated one from the Materials Project"}, "values": {"static_permittivity": null, "electronic_permittivity": null, "ionic_permittivity": null, "refractive_index": null, "principal_refractive_indices": null, "birefringence": null, "reflectance_below_the_gap": null, "electronic_polarisability_Å3_per_formula_unit": null, "static_permittivity_tensor": null, "electronic_permittivity_tensor": null, "born_charges_e": null, "infrared_active_frequencies_cm-1": null, "permittivity_that_each_adds": null, "other_optical_frequencies_cm-1": null, "highest_polar_longitudinal_frequency_cm-1": null}, "ground_state": {"method": "r²SCAN", "program": "dft", "energy_above_hull_meV_per_atom": 0, "magnetic_order": "none"}, "notes_on_the_results": {"notes": ["The k-mesh may be coarse for the vibrations. It wasn't refined further, since a small error in their forces would change the static permittivity by under 4%.", "The numbers that follow are only as calculated, and are too unsure to count as results. In r²SCAN the least direct gap is only 0.23 eV, which is too small for us to rely on the response to a field.", "Electronic permittivity ε∞, with the ions held: 11.95 in the plane of a and b and 13.92 along c, with a mean of 12.61. Well below the gap and above the vibrations, the mean gives a refractive index of 3.551, and the birefringence is 0.273, with the higher index for a field along c. The least direct gap is only 0.23 eV in r²SCAN, whose gaps are usually too narrow, so the electronic permittivity and the figures that follow from it may be too large. In our tests r²SCAN's ε∞ was 7% above measurement in GaAs, but 29% in Cu₂O, whose band edge has d states.", "Born charges in e, as means over directions: Ca +2.78 (principal values +2.21, +2.21 and +3.93), Ga +1.79 (principal values +0.98, +2.19 and +2.19), As −3.18.", "Static permittivity, with the ions free and the cell held: 17.4 in the plane of a and b and 21.9 along c, with a mean of 18.9. Of the 6.30 that the ions add to the mean permittivity, 3.22 comes from the vibration at 215 cm⁻¹ (kinetic energy 54% As and 38% Ga) and 2.41 from that at 183 cm⁻¹ (51% As, 29% Ca and 20% Ga). The lowest vibration that adds 0.1 or more is at 140 cm⁻¹ (80% Ca and 20% Ga), and adds 0.41. The polar vibrations' mean frequency, weighted by what each adds and taken over inverse squares, is 194 cm⁻¹.", "Optical vibrations at Γ, without the longitudinal shift, in cm⁻¹: 76 (×2), 140* (×2), 149, 183*, 207 (×2), 209*, 215* (×2), 281. Those marked * are infrared-active. The lowest optical vibration's kinetic energy is 59% Ga and 41% As, and the highest one's 90% Ga and 10% As. With the field that a long polar wave brings, the polar vibrations reach 255 cm⁻¹ at most, so the highest frequency is still the 281 of one that isn't polar.", "The remaining notes are on the crystal's structure and ground state.", "In r²SCAN, a gap as narrow as this crystal's is often half the real one, or less."]}, "run_times": {"this_property": ["r²SCAN DFPT Γ-point phonons, permittivity and Born charges with their ground state (5 atoms, 392 k-points, 392-point k-mesh for the density and further k-points of its own for the field's response): 59 s on 16 vCPUs (AMD EPYC)."]}}